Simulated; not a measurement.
{"formula": "BaSnSe2F", "space_group": "P4/nmm", "property": "Bader charges", "method": {"name": "r²SCAN+rVV10, with Bader's analysis of the density", "program": "our DFT code", "known_error": "In our tests on over 100 crystals, our DFT code's and VASP's mean charges of an element differed by 0.01 e in the median, and by about 0.3 e at most, in perchlorates, where our DFT code's match a calculation with all the electrons."}, "notes": ["Sites are numbered by element in the order of the structure's list, and are given only where an element's atoms differ by 0.05 e or more.", "A Bader charge is not an oxidation state: in a salt it's usually smaller, and in an alloy it also counts how the atoms share the space.", "Our own script averages the atoms' charges, and gives any maximum of the density on a bond between two like atoms of a non-metal or metalloid to those atoms.", "Electrons between the atoms, as in an electride, count as an atom's unless the density has a maximum there.", "The values leave out spin–orbit coupling."], "values": {"mean_charges_e": {"Ba": 1.57, "Sn": 1.09, "Se": -0.91, "F": -0.85}, "charges_of_unlike_sites_e": {"Se1": -0.8, "Se2": -1.02}, "mean_basin_volumes_Å3": {"Ba": 24.0, "Sn": 21.5, "Se": 32.9, "F": 14.3}}, "structure": {"origin_choice": 2, "cell": {"a": 4.201, "c": 14.251}, "sites": [["Ba", "2c", 0.25, 0.25, 0.1104], ["Sn", "2c", 0.25, 0.25, 0.6098], ["Se", "2c", 0.25, 0.25, 0.3985], ["Se", "2c", 0.25, 0.25, 0.7888], ["F", "2a", 0.75, 0.25, 0]], "relaxed_in": "r²SCAN+rVV10", "starting_structure": "a calculated one from the Alexandria database"}, "ground_state": {"method": "r²SCAN+rVV10", "program": "our DFT code", "energy_above_hull_meV_per_atom": 106, "magnetic_order": "none"}, "run_times": {"this_property": ["Our DFT code, r²SCAN+rVV10 single point with Bader charges (10 atoms, 392 k-points): 61 s on 4 vCPUs (Intel Xeon)."]}}